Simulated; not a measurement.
{"formula": "ScCu5Au6", "space_group": "Cmmm", "property": "optical response and colour of a metal", "method": {"name": "r²SCAN", "program": "dft", "known_error": "In our tests on 21 metals, its reflectance near 633 nm missed the measured one by 4 percentage points in the median, but by 19 to 28 in copper, TiN and AuAl₂, and in an earlier test by 38 in VN."}, "notes": ["The spectrum is that of independent particles, without local fields or spin–orbit coupling. The free electrons' damping isn't calculated, but taken as 0.1 eV. The transitions between bands are smeared by 0.1 eV, and their lifetimes, which would smooth peaks and dips, are left out.", "A reflectance is a flat surface's at normal incidence, and the colour is that of its mirror reflection in daylight. They and ε are means over polarisations. The film is free-standing and has that mean ε, and the sunlight is AM1.5G. The sphere is far smaller than the wavelength, and a value for a range is a mean over photon energy. The dip is the lowest clear local minimum from 390 to 750 nm, and its place is only rough.", "r²SCAN puts the filled d bands of Cu and Au too high, so any transitions from them begin too low, in a true metal by some tenths of an eV.", "The lowest plasmon is taken as the first energy at which ε₁ rises through zero with an ε₂ under 2, or under 5 if that zero is sharp."], "values": {"unscreened_plasma_energy_of_free_electrons_eV": 5.78, "least_unscreened_plasma_energy_over_polarisations_eV": 5.32, "polarisation_of_plasmon_and_onset": "along a", "lowest_plasmon_eV": null, "interband_onset_eV": null, "reflectance_percent": {"450 nm": 58, "550 nm": 56, "633 nm": 61, "650 nm": 62}, "permittivity_at_633_nm": {"ε1": -6.9, "ε2": 14}, "dip_in_reflectance": {"wavelength_nm": 500, "reflectance_percent": 55}, "interband_ε2": {"0.5 eV": 97, "0.75 eV": 54, "1 eV": 28, "1.25 eV": 22, "1.5 eV": 16, "2 eV": 14, "3 eV": 12, "5 eV": 5.7}, "plasmonic_quality_−ε1/ε2_at_633_nm": 0.49, "colour_CIELAB": {"L*": 80, "a*": 3, "b*": 0, "C*": 3}, "sunlight_absorbed_by_an_opaque_piece_percent": 30, "daylight_through_a_10_nm_film_percent": 29, "width_of_hyperbolic_range_eV": 0.0, "absorption_of_a_small_sphere_in_water_um2_per_um3": {"400 to 700 nm": 18, "700 to 1350 nm": 4.2}, "mean_interband_ε2_from_800_to_2500_nm": 37}, "structure": {"cell": {"a": 4.113, "b": 12.341, "c": 7.217}, "sites": [["Sc", "2a", 0, 0, 0], ["Cu", "2d", 0, 0, 0.5], ["Cu", "4i", 0, 0.3288, 0], ["Cu", "4j", 0, 0.3381, 0.5], ["Au", "4l", 0, 0.5, 0.2565], ["Au", "8n", 0, 0.1693, 0.2599]], "relaxed_in": "r²SCAN", "starting_structure": "a calculated one from the Alexandria database"}, "ground_state": {"method": "r²SCAN", "program": "dft", "energy_above_hull_meV_per_atom": 74, "magnetic_order": "none"}, "notes_on_the_results": {"notes": ["The free electrons' plasma energy is 5.78 eV (6.0 along a, 6.0 along b and 5.3 along c). The plasmon is given for light polarised along a, where the crystal conducts best. That polarisation's ε₁ first rises through zero at 8.97 eV, but with an ε₂ of 2.7 that is too damped to count as a plasmon. With such a loss a zero counts only if its width is under a fifth of its energy, and this one's width is 6.67 eV. That polarisation has no plasmon up to 23 eV.", "For light polarised along a, the ε₂ of the transitions between bands is already over 1 at 0.3 eV, the lowest energy that is looked at, so no onset is given.", "At 633 nm, depending on the polarisation, it reflects 65% along a, 61% along b and 57% along c, a contrast of 8 points.", "The absorption of a small sphere of it in water has no strong, clear peak between 0.5 and 5 eV, but rises to 84 μm² per μm³ by 5 eV. The sphere's plasmon needs ε₁ near −3.5 and a small ε₂."]}, "run_times": {"this_property": ["r²SCAN single point with independent-particle optics (12 atoms, 324 k-points, 173 bands, k·p interpolation between the k-points): 5.0 min on 4 vCPUs (Intel Xeon)."]}}